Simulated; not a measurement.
{"formula": "CaAuZnAl2", "space_group": "Imm2", "property": "plasma frequency and Fermi velocity", "method": {"name": "r²SCAN", "program": "The DFT code and BoltzTraP2 26.3.1", "known_error": "In our tests on 28 metals, its plasma frequencies missed the measured ones by 13% in the median and were mostly too high, most of all in the magnets Fe and FeSn, at 1.7 and 2.6 times the measured."}, "notes": ["BoltzTraP2 interpolated the bands from 941 irreducible k-points. The sums over the Fermi surface are at 300 K, without spin–orbit coupling. The plasma frequency is Drude's, unscreened. All electrons are taken to have one mean free path λ, which isn't calculated. Correlations that make electrons heavier are left out."], "values": {"plasma_frequency_eV": 6.27, "rms_fermi_velocity_1e5_m_per_s": 8.81, "resistivity_times_mean_free_path_1e-16_ohm_m2": 11.3, "lowest_plasma_frequency_eV": 5.84, "highest_plasma_frequency_eV": 6.54, "resistivity_times_mean_free_path_along_best_axis_1e-16_ohm_m2": 10.5, "resistivity_times_mean_free_path_along_worst_axis_1e-16_ohm_m2": 11.9}, "structure": {"cell": {"a": 4.178, "b": 4.226, "c": 11.283}, "sites": [["Ca", "2a", 0, 0, 0], ["Au", "2a", 0, 0, 0.3931], ["Zn", "2b", 0, 0.5, 0.2493], ["Al", "2a", 0, 0, 0.6148], ["Al", "2b", 0, 0.5, 0.7573]], "relaxed_in": "r²SCAN", "starting_structure": "a calculated one from the Alexandria database"}, "ground_state": {"method": "r²SCAN", "program": "dft", "energy_above_hull_meV_per_atom": 57, "magnetic_order": "none"}, "notes_on_the_results": {"notes": ["The plasma frequency is 6.54 eV along c, 6.42 along a and 5.84 along b, with a root mean square of 6.27. On their own k-mesh, these sums have 0.39 states per eV and atom at the Fermi level.", "The resistivity times λ is 10.5 × 10⁻¹⁶ Ω m² along a, 11.7 along c and 11.9 along b, with a harmonic mean of 11.3."]}, "run_times": {"this_property": ["r²SCAN single point with band energies, 4 runs (5 atoms, 480 k-points): from 33 s (bands at 320 k-points) to 50 s (bands at 331 k-points) on 4 vCPUs (Intel Xeon), summing to 2.8 min.", "r²SCAN single point with band energies (5 atoms, 480 k-points, bands at 941 k-points): 13 s on 16 vCPUs (AMD EPYC).", "BoltzTraP2, band interpolation and Boltzmann transport, 3 runs (5 atoms, 4 bands): from 9 s (331 irreducible k-points) to 12 s (941 irreducible k-points) on 4 vCPUs (AMD EPYC), summing to 31 s.", "Together these used 17 vCPU-minutes."]}}